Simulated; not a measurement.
{"formula": "Al11O15N", "space_group": "P1", "property": "point defect", "of": {"defect": "F on O's site", "site": ["O", "1a", 0.4975, 0.9958, 0.2508]}, "method": {"name": "r²SCAN supercell at one k-point, searched from several starting structures in PBEsol, corrected for its size, and set against HSE06's band edges", "program": "VASP 6.6.1, with our DFT code for the band edges and the permittivity, and pydefect 0.10.1 for the correction"}, "notes": ["Charges from +1 to −1 were calculated, in a supercell of 108 atoms whose images lie 11.1 Å apart. There, at one mean-value k-point, away from Γ, VASP relaxed 13 defect structures with PBEsol, and then, with r²SCAN, the best at each charge that the defect held. A relaxation stops, often at its first step in the second functional, once it is predicted to gain under 4 meV more in the first or 8 meV in the second, and that gain is counted. One that runs out of steps may have up to 50 meV left. The size correction (after Kumagai and Oba) uses a static permittivity of 8.5 to 9.1 by axis. Of three sites it is on the one that is lowest at a charge of +1, by 0.97 and 1.24 eV in PBEsol. Its other charges were started only there, and on another site its levels may differ. Of the 15 sites that O has, only three were calculated.", "But for a few atoms, the crystal's cell is nearly 2 copies of a smaller one. The smaller cell's bands and phonon branches are folded into this one's zone, so a gap may be direct, or a state or mode lie at Γ, only by that folding.", "The remaining notes are on the crystal's structure and ground state.", "The gap in r²SCAN is typically 20 to 30% too narrow, by our tests."], "caution": "Some of these results are doubtful; see the notes after them.", "values": {"host_band_gap_eV": 5.96, "stable_charges": [1, 0], "further_charges_may_be_stable": true, "transition_levels": [{"charges": "+1/0", "above_valence_band_eV": null, "below_conduction_band_eV": null}], "formation_energy_with_fermi_level_at_valence_band_top_eV": {"+1": -3.25, "0": null, "-1": 8.24}, "formation_energy_with_fermi_level_in_mid_gap_eV": -0.28, "growth_for_these_energies": {"favours_the_defect": "most", "chemical_potentials_from_elements_at_0_K_eV": {"F": -5.16, "O": -5.51}, "in_equilibrium_with": ["the phases into which the crystal would decompose, in its place", "elemental Al", "solid Al₂O₃ from the Materials Project", "solid AlF₃ from the Materials Project"]}, "unpaired_electrons": {"+1": 0, "0": 1}}, "structure": {"cell": {"a": 5.58, "b": 5.642, "c": 7.872, "alpha": 89.85, "beta": 88.84, "gamma": 89.77}, "sites": [["Al", "1a", 0, 0, 0], ["Al", "1a", 0.0009, 0.4875, 0.0002], ["Al", "1a", 0.0145, 0.2455, 0.6168], ["Al", "1a", 0.0311, 0.7396, 0.3555], ["Al", "1a", 0.2668, 0.2421, 0.2382], ["Al", "1a", 0.2721, 0.7498, 0.7372], ["Al", "1a", 0.5007, 0.745, 0.1191], ["Al", "1a", 0.5196, 0.236, 0.8568], ["Al", "1a", 0.5343, 0.002, 0.4844], ["Al", "1a", 0.5328, 0.4884, 0.4743], ["Al", "1a", 0.7596, 0.7499, 0.738], ["O", "1a", 0.0163, 0.9745, 0.7453], ["O", "1a", 0.0171, 0.5157, 0.7461], ["O", "1a", 0.035, 0.4869, 0.2278], ["O", "1a", 0.0365, 0.9951, 0.2283], ["O", "1a", 0.242, 0.7405, 0.978], ["O", "1a", 0.2484, 0.2436, 0.9927], ["O", "1a", 0.2812, 0.2465, 0.4818], ["O", "1a", 0.283, 0.7342, 0.4968], ["O", "1a", 0.497, 0.4889, 0.245], ["O", "1a", 0.4975, 0.9958, 0.2508], ["O", "1a", 0.5161, 0.5079, 0.7297], ["O", "1a", 0.7531, 0.2488, 0.4987], ["O", "1a", 0.7619, 0.7383, 0.4896], ["O", "1a", 0.7754, 0.7425, 0.9853], ["O", "1a", 0.7877, 0.2458, 0.972], ["N", "1a", 0.5149, 0.9737, 0.727]], "relaxed_in": "r²SCAN", "starting_structure": "a calculated one from the Materials Project"}, "ground_state": {"method": "r²SCAN", "program": "our DFT code", "energy_above_hull_meV_per_atom": 53, "magnetic_order": "none"}, "notes_on_the_results": {"notes": ["Aligned by the mean electrostatic potential, HSE06's valence-band top lies 0.82 eV below r²SCAN's, and its conduction-band bottom 0.07 eV above r²SCAN's, whose gap is 5.06 eV with the supercell's settings. Unless it is said below, a deep level stays put while those edges move, so its depth changes by that edge's shift.", "It isn't known whether the defect can turn negative.", "At a charge of +1, it has 3 Al at 1.83 to 2.14 Å, where O had 3 Al at 1.76 to 1.89 Å. At a charge of 0 the defect has the localised electron. 31% of its orbital is on one Al, with 33% in all on four O, 9% on one F and 8% on one N nearby. The Al's 3 bonds to O, of 1.72 to 1.79 Å, lengthen by between 0.06 and 0.09 Å, and its bond to F, of 1.83 Å, lengthens by 0.16 Å. The Al moves 0.23 Å relative to those neighbours.", "At a charge of −1 it or the atoms near it can rearrange, but the best such structure that was found misses being stable by 0.49 eV where it comes nearest: it has 2 Al at 1.84 to 1.93 Å, where O had 3 Al at 1.76 to 1.89 Å (of which 1 Al is now 2.78 Å away), and one Al atom has moved 0.9 Å away from the defect's site.", "These energies put the crystal 53 meV per atom above its competing phases of other formulas, so it is taken as level with them, which narrows the chemical potentials' range or fixes them.", "The following capture's numbers are only for information, and aren't settled, since the energy of one of its two charges isn't. At a charge of 0 the defect can capture a hole from the valence-band top, which frees 5.05 eV. The atoms then move, by 2.7 amu^½ Å in mass-weighted distance, and give 2.20 eV to phonons, so the emission peaks at 2.85 eV. Of that relaxation, 0.40 eV is the correction for the cell's size, mostly for the ions' polarisation beyond it. The motion and its forces are only those within the cell. By the forces that set off that motion, the phonons' mean energy is 71 meV, and so the Huang–Rhys factor is 31. That makes the band 0.93 eV wide at half its height in the cold, and 0.99 eV at 300 K. The two states' parabolas cross 0.93 eV up, which is the classical barrier to capture without light. Any error in HSE06's gap passes into these energies.", "At a charge of 0 the electron is loosely trapped. In our tests such ones came out up to 1.1 eV deeper than in HSE06, so that charge's energy and levels aren't settled.", "These numbers aren't settled, and are only for information. With the Fermi level at the valence-band top, the formation energy came out at 1.80 eV at a charge of 0. A localised carrier's energy is from an orbital of the distorted cell without it, and moves with its band edge from r²SCAN to HSE06. Counted from the valence-band top, the runs put the level (+1/0) at 5.05 eV.", "F₂, N₂ and O₂ are taken as no richer than at 1000 K and 1 bar, and all else is at 0 K. With the Fermi level less than 3.25 eV above the valence-band top its energy is below zero, so it would form until it had pushed the Fermi level back. No growth is in equilibrium with so unstable a crystal. Its own atoms' chemical potentials are on average 0.05 eV higher than those that are used, and one element's may be many times that, which would shift the formation energies, but not the levels.", "Only the nearest neighbours are listed, so longer bonds may be left out. HSE06 often makes so wide a gap too narrow, by a few tenths of an eV or, in the widest, by over 2 eV, so levels may lie further from one edge or both than is given, and one just inside the true gap may be missed. The edges' error also passes into the formation energies of charged states, and of those with a shallow or localised carrier."], "on_the_method": {"known_error": "Twenty donors' levels were 0.15 eV from measured ones on average, but the seven deeper than 0.1 eV were 0.4 off and the worst 1.4; formation energies were 0.5 eV off for Schottky and Frenkel pairs, nearly all in halides, and a like calculation of neutral oxygen vacancies was 0.8 eV off."}}, "run_times": {"this_property": ["Our DFT code, r²SCAN single point (27 atoms, 36 k-points): 31 s on 4 vCPUs (Intel Xeon Platinum 8375C).", "Our DFT code, HSE06 single point with band energies (27 atoms, 24 k-points, bands at 1 k-point): 1.7 min on 16 vCPUs (AMD EPYC).", "Our DFT code, r²SCAN single point with band energies (27 atoms, 72 k-points, bands at 4 k-points): 13 s on 16 vCPUs (AMD EPYC).", "Our DFT code, r²SCAN DFPT Γ-point phonons, permittivity and Born charges with their ground state (27 atoms, 36 k-points, further k-points of its own for the field's response): 62 s on 16 vCPUs (AMD EPYC).", "pydefect, finite-size charge corrections, 17 runs: 2 to 4 s each on 4 vCPUs (AMD EPYC), summing to 38 s.", "Its runs, timed or not, include those on the perfect crystal, and any on an element, but not those behind its hull of competing phases."]}}